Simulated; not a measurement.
{"formula": "Ti3B4", "space_group": "Immm", "property": "surface energy and work function", "of": {"face": "(1 0 1)", "terminations": ["half a plane of B, with Ti at 0.39 Å and B at 0.78 Å beneath it as cut", "half a plane of B, with Ti at 0.54 Å beneath it as cut"]}, "method": {"name": "r²SCAN on a slab", "program": "dft", "known_error": "In our r²SCAN tests, work functions were 0.2 eV too low on average and up to 0.7 (37 faces of 16 crystals), and five elements' mean surface energies within 21% of measurement; compounds' are untested."}, "notes": ["The surface stress is rough: in our test on one face of a metal, it went from 0.8 to 1.9 N/m with the mesh and the thickness.", "The cut leaves half of one plane on each side, and a face that ends in a whole plane can have very different values.", "The cut breaks 41.5 Ti–B (2.34 to 2.51 Å), 30.6 Ti–Ti (2.85 to 3.03 Å) and 8.7 B–B (1.78 Å) bonds per nm², for the two new faces together.", "The slab's two sides differ, so its energy and stress are their means, and any pair of numbers is in the order of the terminations.", "The slab is bare and stoichiometric. A learned potential (PET-OMat) chose its cut and starting positions, from which r²SCAN relaxed it, with its middle held. A reconstruction may have been missed, and no other thickness was tried."], "values": {"mean_surface_energy_J_per_m2": 3.8, "work_function_eV": [4.41, 4.16], "mean_tensile_surface_stress_averaged_over_directions_N_per_m": 2.8, "outer_atoms_move_out_from_slab_middle_A": [{"B": -0.1}, {"B": -0.36}]}, "structure": {"cell": {"a": 3.032, "b": 3.258, "c": 13.72}, "sites": [["Ti", "2a", 0, 0, 0], ["Ti", "4j", 0.5, 0, 0.1852], ["B", "4i", 0, 0, 0.4356], ["B", "4j", 0.5, 0, 0.3682]], "relaxed_in": "r²SCAN", "starting_structure": "a calculated one from the Materials Project", "slab": {"atoms": 56, "thickness_A": 11.8, "surface_cell": {"a": 6.52, "b": 7.21, "gamma": 103.1}}}, "ground_state": {"method": "r²SCAN", "program": "dft", "energy_above_hull_meV_per_atom": 0, "magnetic_order": "none"}, "notes_on_the_results": {"notes": ["Another cut of this face gives 3.94 J/m², as the mean of its two sides."]}, "run_times": {"this_property": ["The learned potential PET-OMat, first guess at the structure, which DFT may not use (7 atoms): 14 s on 4 vCPUs (Intel Xeon).", "The learned potential PET-OMat, screening and relaxations of candidate slabs, 3 runs (at most 112 atoms): from 37 s (1 face) to 2.6 min (14 faces) on 16 vCPUs (AMD EPYC), summing to 3.9 min.", "r²SCAN relaxation in a fixed cell, 5 runs (cell with vacuum): from 29 s (14 atoms, 144 k-points, 5 steps) to 7.6 min (56 atoms, 30 k-points, 6 steps) on 16 vCPUs, summing to 18 min.", "r²SCAN single point, 10 runs: from 15 s (14 atoms, 306 k-points, cell with vacuum) to 3.9 min (56 atoms, 72 k-points, cell with vacuum) on 16 vCPUs, summing to 10 min.", "Together these used 8.6 vCPU-hours.", "These runs were for 5 cuts of its faces together."]}}